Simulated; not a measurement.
{"formula": "HfRhCu", "space_group": "Cmcm", "property": "electric field gradients and quadrupole couplings", "method": {"name": "r²SCAN", "program": "dft", "known_error": "In our tests on 74 crystals, 83 quadrupole couplings of various elements lay typically 10% from the measured ones, and within 25% four times in five, though small ones can be far off."}, "notes": ["The gradients are for atoms at rest. Vzz is the tensor's principal value of largest size. A coupling is the size of eQVzz/h, for the isotope's tabulated quadrupole moment Q (Stone, IAEA, INDC(NDS)-0833, 2021).", "Spin–orbit coupling is left out, which can move the gradients at and beside Hf. In our tests it moved some heavy elements' by next to nothing, and Bi's in Bi₂Se₃ by over half."], "caution": "Some of these results are doubtful; see the notes after them.", "structure": {"cell": {"a": 4.201, "b": 8.947, "c": 5.045}, "sites": [["Hf", "4c", 0, 0.2909, 0.25], ["Rh", "4c", 0, 0.6013, 0.25], ["Cu", "4a", 0, 0, 0]], "relaxed_in": "r²SCAN", "starting_structure": "a calculated one from the Alexandria database"}, "values": {"sites": {"Hf": {"Vzz_1e21_V_per_m2": 12.3, "asymmetry": 0.16, "isotope": "177Hf", "quadrupole_coupling_size_MHz": 1004, "highest_NQR_line_MHz": 215}, "Rh": {"Vzz_1e21_V_per_m2": -5.07, "asymmetry": 0.22}, "Cu": {"Vzz_1e21_V_per_m2": 5.15, "asymmetry": 0.02, "Vzz_axis": "at 61° to its shortest bond (to Cu)", "isotope": "63Cu", "quadrupole_coupling_size_MHz": 27.4, "highest_NQR_line_MHz": 13.7}}}, "ground_state": {"method": "r²SCAN", "program": "dft", "energy_above_hull_meV_per_atom": 34, "magnetic_order": "none"}, "notes_on_the_results": {"notes": ["Among the atoms of Cu, Vzz lies along 2 different directions.", "By Löwdin's projections, Cu's d orbitals hold 9.71 electrons, and dxy + dx²−y² − (dxz + dyz)/2 − dz² is −0.03, with z along the axis of Vzz. These counts move charge from anions to cations, so they compare only between sites with like neighbours, and to about 0.03 electron. A positive imbalance makes Vzz more positive, but uneven p orbitals, which aren't counted, often outweigh it.", "At Hf and Rh, a coarser mesh of k-points may change the gradient by up to a quarter, or by 0.04 × 10²¹ V/m² where it is small."]}, "run_times": {"this_property": ["r²SCAN single point with electric field gradients (6 atoms, 3,888 k-points): 26 s on 16 vCPUs (AMD EPYC).", "r²SCAN single point with electric field gradients (6 atoms, 1,890 k-points): 67 s on 4 vCPUs (Intel Xeon).", "r²SCAN single point (6 atoms, 960 k-points): 56 s on 4 vCPUs (Intel Xeon).", "Together these used 15 vCPU-minutes."]}}